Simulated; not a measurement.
{"title": "Mg dissolved in Pd₂Si", "series": ["Guests in Pd₂Si, between the sites", "Guests in Pd₂Si, on the Pd site", "Guests in Pd₂Si, on the Si site", "Mg in silicides, between the sites", "Mg in silicides, on a metal's site", "Mg in silicides, on a non-metal's site"], "method": "Plane-wave PAW DFT in our DFT code, in a neutral periodic cell of the ideal crystal, of fixed size, at 0 K, with no zero-point energy or spin–orbit coupling. The learned potential PET-OMat-S 1.0 proposed starting structures, and gives none of the values. r²SCAN relaxed them with quicker settings: a 2×2×2 k-mesh, a smearing of 0.2 eV, coarser grids, larger cores for a host's late metals, and plane waves that fade out around 390 eV. r²SCAN's energies are single points at those structures, on a 6×6×5 mesh (interpolated from a coarser one) with that cutoff at 390 eV and a search for lower electronic and magnetic states, and are extrapolated from a smearing of 0.1 eV to none. PBEsol, RPBE and optB86b-vdW gave single points on the coarse mesh, with spin only where r²SCAN has moments and with those structures stretched to each one's own lattice, and take r²SCAN's correction for the mesh.", "definitions": "A solution energy is that of putting one guest atom in the crystal, and is positive where that costs energy. The guest comes from hexagonal close-packed Mg. A removed host atom goes to a reservoir at either of two limits. Each is where the host meets that pure element (face-centred cubic Pd; diamond-cubic Si) or, if that comes first, where the other element's vacancies cost nothing. Each method has its own limits, which are named as in r²SCAN. These are outer bounds, which ignore antisites, the host's other compounds and any that the guest would form. A relaxation volume is by how much the defect would swell the crystal at a fixed shape (which the bulk modulus also assumes), from the cell's pressure. The strain energy is roughly what that swelling would take off the solution energy, and hasn't been taken off. A route's highest saddle includes the making of any vacancy, and so is its activation energy in equilibrium, along its easiest direction. Routes and sites that aren't listed aren't compared, and may be lower.", "known_errors": "These solution energies haven't been checked against measurements. In compounds, activation energies were on average 51% off the measured ones, and 9 of 10 were too high. That misses our mark for the values. In tests, a final mesh 1.6 times as dense moved 9 solution energies by 0.03 eV on average (0.9% of their size, and 0.06 eV at most). Cells of twice the size moved 15 solution energies by 0.05 eV on average (1.4% of their size, and 0.19 eV at most). VASP in our DFT code's place moved 9 solution energies by 0.01 eV on average (0.3% of their size, and 0.03 eV at most).", "doubts": ["Some of these results are doubtful; see the notes after them."], "host": {"name": "Pd₂Si", "structure": "Fe₂P type", "space_group": "P-62m (189)", "r²SCAN lattice constants, Å": [6.468, 6.468, 3.505], "r²SCAN bulk modulus, GPa": 194, "supercell": "108 sites, at least 11.2 Å from their images", "formation energy, eV per atom": {"r²SCAN": -0.69, "PBEsol": -0.76, "RPBE": -0.66, "optB86b-vdW": -0.67}, "r²SCAN mean Bader charges, e": {"Pd": -0.39, "Si": 0.78}, "r²SCAN chemical potentials, in eV from the pure elements'": {"Pd-rich": {"Pd": 0.0, "Si": -2.08}, "Si-rich": {"Pd": -1.04, "Si": 0.0}}}, "sites": {"on the Pd site": {"solution energy, eV": {"against pure Pd": {"r²SCAN": 0.06, "PBEsol": 0.1, "RPBE": 0.01, "optB86b-vdW": 0.04}, "Pd-rich": {"r²SCAN": 0.06, "PBEsol": 0.1, "RPBE": 0.01, "optB86b-vdW": 0.04}, "Si-rich": {"r²SCAN": -0.98, "PBEsol": -1.05, "RPBE": -0.98, "optB86b-vdW": -0.97}}, "agreement": "r²SCAN, PBEsol, RPBE and optB86b-vdW put its value against pure Pd from 0.01 to 0.10 eV, a spread of 150% of r²SCAN's value.", "in r²SCAN": {"guest's nearest atoms' distances, Å": {"Pd": [2.74, 2.74, 2.84, 2.84, 2.84, 2.84, 3.22, 3.28, 3.36, 3.36, 3.5, 3.5], "Si": [2.77, 2.83, 2.83, 2.83, 2.83]}, "guest's Bader charge, e": 1.64, "guest's Bader volume, Å³": 5.4, "guest's moment, μB": 0.0, "relaxation volume, Å³": 3.6, "those distances in the perfect crystal, Å": {"Si": [2.55, 2.65, 2.65, 2.65, 2.65], "Pd": [2.82, 2.82, 2.85, 2.85, 2.85, 2.85]}, "guest's distance from the site, Å": 0.08, "largest move of a host atom, Å": 0.22, "strain energy of the fixed cell, eV": 0.01, "atoms around the guest (x y z from it, Å)": "Pd 2.07 -0.01 -1.79; Pd 2.08 -0.01 1.79; Si -2.77 0.00 0.00; Si 0.63 1.95 1.95; Si 0.63 1.95 -1.95; Si 0.62 -1.96 1.96; Si 0.62 -1.96 -1.96; Pd -1.75 1.45 1.69; Pd -1.75 1.46 -1.70; Pd -1.76 -1.46 1.69; Pd -1.75 -1.46 -1.69; Pd 2.40 2.14 0.00; Pd 2.45 -2.17 0.00; Pd -0.52 -3.32 0.00; Pd -0.54 3.32 0.00", "each Wyckoff site's energy over the lowest, with the quicker settings, eV": [["3f", 1.0], ["3g", 0.0]]}}, "on the Si site": {"solution energy, eV": {"against pure Si": {"r²SCAN": 0.19, "PBEsol": 0.59, "RPBE": 0.12, "optB86b-vdW": 0.24}, "Pd-rich": {"r²SCAN": -1.88, "PBEsol": -1.7, "RPBE": -1.86, "optB86b-vdW": -1.78}, "Si-rich": {"r²SCAN": 0.19, "PBEsol": 0.59, "RPBE": 0.12, "optB86b-vdW": 0.24}}, "agreement": "r²SCAN, PBEsol, RPBE and optB86b-vdW put its value against pure Si from 0.12 to 0.59 eV, a spread of 247% of r²SCAN's value.", "in r²SCAN": {"guest's nearest atoms' distances, Å": {"Pd": [2.55, 2.55, 2.55, 2.77, 2.77, 2.78, 2.78, 2.78, 2.78], "Si": [3.28, 3.28]}, "guest's Bader charge, e": 1.59, "guest's Bader volume, Å³": 5.4, "guest's moment, μB": 0.0, "relaxation volume, Å³": 5.4, "those distances in the perfect crystal, Å": {"Pd": [2.41, 2.41, 2.41, 2.65, 2.65, 2.65, 2.65, 2.65, 2.65]}, "guest's distance from the site, Å": 0.0, "largest move of a host atom, Å": 0.22, "strain energy of the fixed cell, eV": 0.01, "atoms around the guest (x y z from it, Å)": "Pd 1.61 -1.98 0.00; Pd 0.90 2.39 0.00; Pd -2.52 -0.41 0.00; Pd -0.72 -2.02 1.76; Pd -0.72 -2.02 -1.76; Pd -1.39 1.63 -1.76; Pd -1.40 1.63 1.76; Pd 2.11 0.39 1.76; Pd 2.11 0.39 -1.76; Si 0.00 0.00 3.28; Si 0.00 0.00 -3.28", "each Wyckoff site's energy over the lowest, with the quicker settings, eV": [["2c", 0.0], ["1b", 0.99]]}}, "added, as an interstitial": {"solution energy, eV": {"r²SCAN": -0.26, "PBEsol": -0.04, "RPBE": -0.32, "optB86b-vdW": -0.18}, "agreement": "r²SCAN, PBEsol, RPBE and optB86b-vdW put it from -0.32 to -0.04 eV, a spread of 108% of r²SCAN's value.", "in r²SCAN": {"form": "The guest lies off the sites, 1.75 Å from the nearest. Empty or shared sites: Si (1.8 Å from the guest), Si (1.8 Å from the guest). An atom of Si (2.7 Å from the guest) lies off the sites, 2.37 Å from an atom of Pd. An atom of Si (2.7 Å from the guest) lies off the sites, 2.37 Å from an atom of Pd.", "guest's nearest atoms' distances, Å": {"Pd": [2.51, 2.51, 2.51, 2.86, 2.86, 2.86, 2.86, 2.86, 2.86], "Si": [2.75, 2.75]}, "guest's Bader charge, e": 1.59, "guest's Bader volume, Å³": 5.2, "guest's moment, μB": 0.0, "relaxation volume, Å³": 18.6, "atoms around the guest (x y z from it, Å)": "Pd 2.43 -0.60 0.00; Pd -0.69 2.41 0.00; Pd -1.75 -1.80 0.00; Si 0.00 0.00 2.75; Si 0.00 0.00 -2.75; Pd 1.45 1.72 -1.76; Pd 1.45 1.72 1.76; Pd -2.22 0.40 -1.76; Pd -2.22 0.40 1.76; Pd 0.76 -2.12 -1.76; Pd 0.76 -2.12 1.76", "strain energy of the fixed cell, eV": 0.14}}}, "compared": {"Pd-rich": {"lowest of these sites": {"r²SCAN": "Si site", "PBEsol": "Si site", "RPBE": "Si site", "optB86b-vdW": "Si site"}, "each route's highest saddle over the guest on its lowest site, eV": {"by Pd vacancies": {"r²SCAN": 4.66, "PBEsol": 4.97, "RPBE": 4.35, "optB86b-vdW": 4.69}}}, "Si-rich": {"lowest of these sites": {"r²SCAN": "Pd site", "PBEsol": "Pd site", "RPBE": "Pd site", "optB86b-vdW": "Pd site"}, "each route's highest saddle over the guest on its lowest site, eV": {"by Pd vacancies": {"r²SCAN": 1.68, "PBEsol": 2.02, "RPBE": 1.49, "optB86b-vdW": 1.86}}}}, "notes_on_the_results": {"doubts": ["The route by Pd vacancies has doubts, which its own record lists."]}, "run_times": ["r²SCAN relaxation of the perfect supercell, in our DFT code (108 atoms): 83 s on 16 vCPUs (AMD EPYC).", "r²SCAN single points at the full cutoff, on the fine mesh with a search for lower electronic states, and on the coarse mesh, in our DFT code, 6 runs (108 to 109 atoms): 27 to 28 s each on one H100.", "single points in PBEsol, RPBE, optB86b-vdW, in our DFT code, 4 runs (108 to 109 atoms): 10 to 18 s each on one H100.", "relaxations of a reference crystal or molecule in each functional, in our DFT code, 8 runs (1 to 9 atoms): 5 to 43 s each on 8 vCPUs (AMD EPYC, Intel Xeon).", "a search for single sites' forms with the learned potential PET-OMat-S 1.0, which only proposes structures, 2 runs (108 atoms): 143 to 148 s each on 4 vCPUs (AMD EPYC).", "r²SCAN relaxations of one site, in our DFT code, 2 runs (108 atoms): 191 to 227 s each on 8 vCPUs (AMD EPYC 9755).", "a search for forms and paths with the learned potential PET-OMat-S 1.0, which only proposes structures, 2 runs (109 atoms): 1,172 to 1,996 s each on 8 vCPUs (AMD EPYC, Intel Xeon).", "a stretch of the search for the lowest path, which is many r²SCAN relaxations and elastic bands, in our DFT code (109 atoms): 660 s on one H100."]}